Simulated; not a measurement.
{"formula": "V2O3F", "space_group": "C2", "property": "refractive index and optical absorption", "method": {"name": "r²SCAN+U by independent particles, moved to HSE06's gap, without excitons, local fields, phonons or spin–orbit coupling", "program": "dft", "known_error": "We have no test on magnets, and in our tests on 54 other crystals with direct gaps over 1.2 eV, it missed the refractive index measured below the gap by 3% on average."}, "notes": ["HSE06 can hold up moments and open a false gap in a compound that is really a metal, as many with one d electron or a mixed valence are.", "The onsets share the error of HSE06's gap. In our tests on seven magnetic oxides of Ti or V, HSE06's gap was 0.9 to 2.2 eV wider than the measured one.", "Coordinates of k are in the reciprocal axes of the conventional cell.", "The remaining notes are on the crystal's structure and ground state.", "In our tests on oxides, the gap in r²SCAN with a U missed measured ones by 0.5 eV on average, and was about as often too wide as too narrow.", "r²SCAN+U can choose the wrong magnetic order, or give one to a crystal that really has none."], "caution": "Some of these results are doubtful; see the notes after them.", "values": {"refractive_index_at_long_wavelengths": 2.49, "electronic_permittivity": 6.19, "refractive_index_at_589_nm": 3.26, "refractive_index_at_589_nm_by_polarisation": {"along b": 3.09, "at 46° from c": 3.12, "at 25° from a": 3.55}, "birefringence_at_long_wavelengths": 0.233, "birefringence_at_589_nm": 0.459, "abbe_number": null, "onset_of_direct_absorption_at_1_per_μm_eV": 2.06, "onset_above_band_gap_eV": 0.0, "onset_of_direct_absorption_at_10_per_μm_eV": 2.2, "direct_absorption_at_589_nm_per_μm": 3.3, "efficiency_of_an_ideal_solar_cell_0.5_μm_thick_by_direct_absorption_percent": 21.2}, "structure": {"cell": {"a": 8.655, "b": 6.742, "c": 6.953, "beta": 111.36}, "sites": [["V", "2a", 0, 0, 0], ["V", "2b", 0, 0.9524, 0.5], ["V", "4c", 0.1664, 0.4084, 0.6672], ["V", "4c", 0.1668, 0.4555, 0.1667], ["O", "2a", 0, 0.2595, 0], ["O", "4c", 0.0648, 0.4544, 0.371], ["O", "4c", 0.1017, 0.949, 0.295], ["O", "4c", 0.1642, 0.1484, 0.6661], ["O", "4c", 0.2309, 0.9543, 0.0376], ["F", "2a", 0, 0.6561, 0], ["F", "4c", 0.1685, 0.7511, 0.6662]], "relaxed_in": "r²SCAN+U (U = 1 eV on V)", "starting_structure": "a calculated one from the Materials Project"}, "ground_state": {"method": "r²SCAN+U", "program": "dft", "energy_above_hull_meV_per_atom": 2, "magnetic_order": "ferromagnetic"}, "notes_on_the_results": {"notes": ["Every transition is moved up by 1.33 eV, which makes the least direct gap 2.06 eV, as in HSE06. That is also its band gap.", "The transition across r²SCAN+U's least direct gap, at a point near k = (0.15, 0, −0.45), is weak: its Kane energy 2|p|²/m is 0.02 eV, as a mean over polarisations. No transition at that point up to 3.0 eV higher has a mean Kane energy of 1 eV.", "Some polarisation reaches 1 per μm at 2.06 eV, and at 2.14 eV all of them do, a spread of 0.08 eV. The first polarisation lies along b and the last perpendicular to the ab plane, 90° apart.", "Up to 9 eV, the mean ε₂, smoothed by 0.1 eV, has peaks of 6.4 at 2.7 eV, 3.7 at 4.4 eV, 5.3 at 5.7 eV and 5.0 at 6.6 eV.", "Light of 589 nm lies above the direct gap, so the index there is the real part of a complex one, which we haven't tested and which can change fast with the wavelength. The mean index doesn't rise from 656 nm to 486, where it is 2.88 and 2.73, so it has no Abbe number.", "Sunlight (AM1.5G) offers 13.3 mA/cm² above the band gap of 2.06 eV, of which a film 500 nm thick on a mirror, with no reflection at its front, absorbs 13.1. With only the radiative loss of a perfect absorber with that gap, a film's efficiency would be 21.2%. That is as uncertain as the absorption near the edge.", "The shift exceeds the gap that it corrects, so the strength of the absorption near the edge is uncertain. Where that absorption is strong, the index is uncertain too, even at long wavelengths. In a magnet one shift for all transitions is crude, and those within an ion's own shell, which colour many such crystals, are missing."]}, "run_times": {"this_property": ["HSE06 single point with band energies (18 atoms, 45 k-points, bands at 9 k-points, spin-polarised): 98 s on 16 vCPUs (Intel Xeon).", "r²SCAN+U single point with independent-particle optics (18 atoms, 243 k-points, 157 bands, k·p interpolation between the k-points, spin-polarised): 3.6 min on 16 vCPUs (Intel Xeon).", "r²SCAN+U single point with independent-particle optics (18 atoms, 243 k-points, 1 k-point for the optics, 53 empty bands, spin-polarised): 2.5 min on 16 vCPUs (Intel Xeon).", "Together these used 2.1 vCPU-hours."]}}